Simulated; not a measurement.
{"layers_of": "CN", "formula": "CN", "series": "Only the coverage changes.", "face": "IrSi(011)", "about": "Part of a network of reactions for the thermal atomic layer deposition of IrSi on itself. The slab was cut from the crystal at rev-vdW-DF2's lattice (a = 5.556, b = 3.295, c = 6.265 Å), and is 7.4 Å thick, with its lowest 50% of atoms held and Si outermost. In rev-vdW-DF2 it had the lowest surface energy, by only 1 to 3%, of 38 endings of 9 low-index faces that aren't polar, each in its smallest cell, at chemical potentials midway between those of the film's equilibria with its two neighbouring solids. In rev-vdW-DF2's tests of this slab with Cl, CO and an adatom, a finer k-mesh than the energies' moved an energy of adsorption by up to 0.03 eV (1.6%), and more held layers by 0.07 eV (4.1%), where the percentages are of those energies' mean size.", "method": "Plane-wave PAW DFT in our DFT code. rev-vdW-DF2 made the structures and vibrations, from starts that learned potentials proposed, and r²SCAN+rVV10, optB88-vdW and RPBE are single points on those structures. optB88-vdW is close kin to rev-vdW-DF2, so their agreement shows little. RPBE has no dispersion, so it binds large fragments too weakly, to the slab and to each other. A star marks what is adsorbed. Energies are electronic, with no zero-point energy unless they say so. PET-MAD ran with D3 dispersion. The slab is Ir48Si48, with its lowest 48 atoms held, in a cell of 1.57 nm² by 25 Å, with a dipole correction. Its k-mesh is 2×2 shifted for structures and 2×2 shifted for energies, which are extrapolated from a Gaussian smearing of 0.2 eV. Each energy had a search for lower electronic states. rev-vdW-DF2's also tested for a magnet, and the other methods have spin only where it found one. Each layer is the lowest that was found with every copy whole and touching the slab, and with no atom of the slab over about 1.8 Å from its site. It has to repeat with the cell, so an order that doesn't fit is missed. Copies may not come within bonding distance, of about 1.25 single bonds, except by metal, Si or B atoms, or as bare P. Nothing here tests a layer against breaking up, or against a compound of the film.", "known_errors": ["Against 9 binding energies of H, O and small molecules on Ru, Rh and Ir, derived from measurements, the mean absolute error was 0.33 eV (29% of the mean size) in rev-vdW-DF2, 0.49 (43%) in r²SCAN+rVV10, 0.33 (29%) in optB88-vdW and 0.29 (25%) in RPBE. In rev-vdW-DF2, all of them were too strong. RPBE's error is mostly that of NH₃ and two alkanes, which it binds too weakly or not at all. In rev-vdW-DF2, 7 differences between them of over 0.2 eV (0.61 on average) were 25% off, and 100% had the right sign. So rev-vdW-DF2 missed our pass mark (0.2 eV and 25%, with differences under 50% off and 85% right in sign). Trends between faces are barely tested. No measured case had a halogen, a precursor or a large ligand, or was on Mo or a compound.", "Against the 7 densest layers seen in vacuum on Ru and Rh, the mean absolute error was 0.10 of a layer (17% of the mean size) in rev-vdW-DF2, 0.14 (23%) in r²SCAN+rVV10, 0.10 (17%) in optB88-vdW and 0.08 (14%) in RPBE. Ours end where one more molecule binds by under 30 kT, partly at assumed temperatures, and Cl's and Br's were 56% and 31% too dense in rev-vdW-DF2, though slow sticking may limit the measured ones. Against 2 measured falls of binding with coverage on Ru, the mean absolute error was 0.18 eV (41% of the mean size) in rev-vdW-DF2, 0.15 (34%) in r²SCAN+rVV10, 0.18 (40%) in optB88-vdW and 0.07 (16%) in RPBE. So rev-vdW-DF2 met our pass mark (20% in the layers, and 0.2 eV and 50% in the falls). No measured case was of a large ligand, or on Mo or a compound.", "For 42 random fragments and faces, a search twice as long from another seed differed by 0.010 eV a copy on average over 216 counts (4% of their mean change with coverage), and 0.24 at worst, where no atom of the slab had moved by over 0.8 Å. Where one had, it was 0.037 eV a copy on average over 69 counts (11% of their mean change with coverage), and 0.23 at worst.", "In 54 random cases with no spin in the narrower cells, VASP's r²SCAN+rVV10 gave the changes in a copy's mean energy with coverage within 0.011 eV of this program's on average (2.4% of their mean size), and 0.05 eV at worst."], "search": "At each count the learned potential PET-MAD began 48 to 128 relaxations, of ordered and random arrangements and of changes to the lowest. Another learned potential also ranked the lowest, with short anneals. DFT relaxed up to 4 of each count, and a lower one may exist.", "reaction": "CH4(g) + NH3(g) → CN* + 3.5 H2(g)", "how_to_read": "A further copy's energy is the mean for those added since the row before. Structures have z from the clean slab's highest atom. Only the last listed copy vibrates, with everything else still, and it needn't be a typical one.", "clean_face_in_rev-vdW-DF2": {"sides_Å": [[13.18, 0.0], [-5.57, 11.94]], "repeats_of_its_smallest_cell": 4, "work_function_eV": 4.95, "highest_atoms_Å": "Si 3.93 8.14 -1.54; Si -0.75 11.13 -1.54; Si 8.62 5.16 -1.54; Si 0.13 2.17 -1.54; Si 5.28 11.49 -1.54; Si 6.16 2.53 -1.54; Si -3.21 8.50 -1.54; Si 1.47 5.52 -1.54; Ir 6.87 0.32 -0.82; Ir 2.18 3.30 -0.82; Ir 5.99 9.27 -0.82; Ir -2.50 6.29 -0.82; Ir 1.63 7.85 -0.82; Ir -3.06 10.84 -0.82; Ir 6.31 4.87 -0.82; Ir 11.00 1.88 -0.82; Ir 7.51 11.87 -0.60; Ir 8.39 2.92 -0.60; Ir -0.98 8.88 -0.60; Ir 3.71 5.90 -0.60; Ir 3.34 10.33 -0.60; Ir 4.22 1.38 -0.60; Ir 8.02 7.35 -0.60; Ir -0.47 4.36 -0.60; Si 1.00 10.04 0.00; Si 1.89 1.09 0.00; Si 5.69 7.06 0.00; Si 10.38 4.07 0.00; Si 9.12 0.68 0.00; Si 4.43 3.66 0.00; Si 8.24 9.63 0.00; Si -0.25 6.65 0.00"}, "layers": [{"copies": 1, "per_nm²": 0.6, "each_further_copy_eV": {"rev-vdW-DF2": 2.37, "r²SCAN+rVV10": 2.66, "optB88-vdW": 2.27, "RPBE": 2.85, "range": "0.58 eV, 23% of their mean size (0.39 eV without RPBE)", "signs": "agree"}, "in_rev-vdW-DF2": {"copies_by_their_bonds": {"C to 1 Ir; N to 1 Si": 1}, "bonds_to_the_slab_Å": {"C–Ir": "1.95", "N–Si": "1.91"}, "mean_bader_charge_e": -0.81, "work_function_eV": 5.05, "largest_move_of_a_slab_atom_Å": 0.44, "the_last_copy's_wavenumbers_cm-1": "161 296 364 421 482 1803", "structure_Å": "C 2.19 6.22 1.10; N 1.09 6.40 1.55"}}, {"copies": 4, "per_nm²": 2.5, "each_further_copy_eV": {"rev-vdW-DF2": 2.33, "r²SCAN+rVV10": 2.66, "optB88-vdW": 2.19, "RPBE": 2.8, "range": "0.61 eV, 24% of their mean size (0.47 eV without RPBE)", "signs": "agree"}, "mean_of_all_copies_eV": {"rev-vdW-DF2": 2.34, "r²SCAN+rVV10": 2.66, "optB88-vdW": 2.21, "RPBE": 2.82}, "in_rev-vdW-DF2": {"copies_by_their_bonds": {"C to 1 Ir; N to 1 Si": 4}, "bonds_to_the_slab_Å": {"C–Ir": "1.95", "N–Si": "1.90"}, "to_the_nearest_other_copy_Å": "4.59", "mean_bader_charge_e": -0.8, "work_function_eV": 5.37, "largest_move_of_a_slab_atom_Å": 0.41, "the_last_copy's_wavenumbers_cm-1": "166 315 390 424 487 1811", "structure_Å": "C 11.64 0.16 1.12; N 10.55 0.34 1.61; C -2.42 9.12 1.12; N -3.51 9.29 1.61; C 6.95 3.15 1.12; N 5.86 3.32 1.61; C 2.26 6.13 1.12; N 1.17 6.30 1.61"}}, {"copies": 8, "per_nm²": 5.1, "each_further_copy_eV": {"rev-vdW-DF2": 2.48, "r²SCAN+rVV10": 2.82, "optB88-vdW": 2.35, "RPBE": 3.07, "range": "0.72 eV, 27% of their mean size (0.47 eV without RPBE)", "signs": "agree"}, "mean_of_all_copies_eV": {"rev-vdW-DF2": 2.41, "r²SCAN+rVV10": 2.74, "optB88-vdW": 2.28, "RPBE": 2.94}, "in_rev-vdW-DF2": {"copies_by_their_bonds": {"C to 1 Ir; N to 1 Si": 8}, "bonds_to_the_slab_Å": {"C–Ir": "1.96", "N–Si": "1.92"}, "to_the_nearest_other_copy_Å": "3.35", "mean_bader_charge_e": -0.78, "work_function_eV": 5.59, "largest_move_of_a_slab_atom_Å": 0.39, "the_last_copy's_wavenumbers_cm-1": "169 303 358 432 479 1828", "structure_Å": "C 11.76 0.24 1.12; N 10.70 0.49 1.65; C -2.30 9.20 1.12; N -3.36 9.45 1.65; C 7.07 3.23 1.12; N 6.01 3.48 1.65; C 2.38 6.21 1.12; N 1.33 6.46 1.65; C 4.18 9.26 1.13; N 4.85 8.41 1.65; C -0.51 12.25 1.13; N 0.17 11.40 1.65; C 8.87 6.28 1.13; N 9.54 5.43 1.65; C 0.38 3.29 1.13; N 1.05 2.44 1.65"}}, {"copies": 12, "per_nm²": 7.6, "mean_of_all_copies_eV": {"rev-vdW-DF2": 2.49, "r²SCAN+rVV10": 2.71, "optB88-vdW": 2.37, "RPBE": 2.97}, "in_rev-vdW-DF2": {"copies_by_their_bonds": {"C to 1 Ir and 1 Si; N to 1 Si": 8, "C to 1 Si": 4}, "bonds_to_the_slab_Å": {"C–Ir": "1.89 to 1.94", "C–Si": "1.84 to 2.38", "N–Si": "1.81 to 1.84"}, "to_the_nearest_other_copy_Å": "2.95 to 3.22", "mean_bader_charge_e": -0.81, "work_function_eV": 7.31, "largest_move_of_a_slab_atom_Å": 0.93, "the_last_copy_is_bonded": "C to 1 Ir and 1 Si; N to 1 Si", "the_last_copy's_wavenumbers_cm-1": "171 352 381 460 541 1778", "structure_Å": "C -2.14 8.71 1.21; N -3.14 8.81 1.88; C 1.42 0.97 2.01; N 1.19 1.05 3.14; C 9.21 0.21 2.01; N 9.38 0.03 3.14; C 8.36 6.22 1.21; N 8.87 5.36 1.88; C 1.74 8.45 0.73; N 1.65 9.33 1.56; C 11.11 2.48 0.73; N 11.02 3.36 1.56; C -1.01 12.19 1.21; N -0.51 11.33 1.88; C 2.68 3.65 0.73; N 3.52 3.94 1.56; C -0.16 6.18 2.00; N 0.01 6.00 3.14; C 7.23 2.74 1.21; N 6.24 2.84 1.88; C 5.23 6.94 2.01; N 4.99 7.02 3.14; C 6.48 9.62 0.73; N 7.32 9.91 1.56"}}, {"copies": 13, "per_nm²": 8.3, "mean_of_all_copies_eV": {"rev-vdW-DF2": 2.57, "r²SCAN+rVV10": 2.81, "optB88-vdW": 2.45, "RPBE": 3.08}, "in_rev-vdW-DF2": {"copies_by_their_bonds": {"C to 1 Ir and 1 Si; N to 1 Si": 8, "C to 1 Si": 4, "C to 1 Ir": 1}, "bonds_to_the_slab_Å": {"C–Ir": "1.89 to 1.98", "C–Si": "1.84 to 2.38", "N–Si": "1.80 to 1.84"}, "to_the_nearest_other_copy_Å": "2.79 to 3.15", "mean_bader_charge_e": -0.77, "work_function_eV": 7.57, "largest_move_of_a_slab_atom_Å": 1.07, "the_last_copy_is_bonded": "C to 1 Si", "the_last_copy's_wavenumbers_cm-1": "54 72 299 326 427 2182", "structure_Å": "C 11.12 2.45 0.70; N 11.04 3.34 1.53; C 6.49 9.63 0.72; N 7.32 9.92 1.55; C -2.15 8.69 1.27; N -3.17 8.78 1.91; C 2.68 3.58 0.76; N 3.53 3.78 1.61; C -1.13 12.22 1.19; N -0.69 11.38 1.92; C 9.27 0.32 1.97; N 9.53 0.27 3.10; C -0.55 6.14 2.08; N -0.76 5.94 3.21; C 8.40 6.21 1.18; N 8.90 5.36 1.86; C 7.26 2.71 1.20; N 6.26 2.77 1.87; C 2.50 9.67 1.04; N 1.62 9.78 1.87; C 2.17 6.90 0.93; N 2.54 6.56 2.00; C 5.54 6.94 2.10; N 5.64 7.03 3.26; C 1.43 0.97 1.99; N 1.20 1.03 3.14"}}, {"copies": 14, "per_nm²": 8.9, "mean_of_all_copies_eV": {"rev-vdW-DF2": 2.65, "r²SCAN+rVV10": 2.89, "optB88-vdW": 2.54, "RPBE": 3.18}, "in_rev-vdW-DF2": {"copies_by_their_bonds": {"C to 1 Ir and 1 Si; N to 1 Si": 8, "C to 1 Si": 4, "C to 1 Ir": 2}, "bonds_to_the_slab_Å": {"C–Ir": "1.89 to 1.98", "C–Si": "1.84 to 2.36", "N–Si": "1.80 to 1.84"}, "to_the_nearest_other_copy_Å": "2.61 to 3.08", "mean_bader_charge_e": -0.74, "work_function_eV": 7.75, "largest_move_of_a_slab_atom_Å": 1.06, "the_last_copy_is_bonded": "C to 1 Ir and 1 Si; N to 1 Si", "the_last_copy's_wavenumbers_cm-1": "191 383 432 444 565 1854", "structure_Å": "C -1.12 12.21 1.18; N -0.68 11.37 1.91; C 8.33 6.21 1.18; N 8.79 5.35 1.88; C 6.47 9.61 0.69; N 7.30 9.93 1.51; C 1.53 0.78 2.01; N 1.42 0.63 3.16; C 2.48 9.62 1.03; N 1.60 9.73 1.85; C 5.53 6.93 2.08; N 5.63 7.05 3.23; C 2.15 6.84 0.96; N 2.54 6.52 2.02; C 0.19 3.98 1.07; N 0.60 3.81 2.16; C 7.26 2.65 1.19; N 6.28 2.72 1.88; C 9.17 0.27 1.99; N 9.39 0.20 3.13; C 2.75 3.53 0.70; N 3.58 3.75 1.55; C 10.91 2.37 0.79; N 10.72 3.20 1.64; C -0.74 6.40 2.13; N -1.05 6.50 3.25; C -2.18 8.73 1.23; N -3.19 8.80 1.88"}}, {"copies": 16, "per_nm²": 10.2, "mean_of_all_copies_eV": {"rev-vdW-DF2": 2.74, "r²SCAN+rVV10": 3.0, "optB88-vdW": 2.6, "RPBE": 3.22}, "in_rev-vdW-DF2": {"copies_by_their_bonds": {"C to 2 Ir": 8, "C to 1 Si": 8}, "bonds_to_the_slab_Å": {"C–Ir": "1.97 to 2.34", "C–Si": "1.82"}, "to_the_nearest_other_copy_Å": "2.97", "mean_bader_charge_e": -0.56, "work_function_eV": 9.16, "largest_move_of_a_slab_atom_Å": 0.3, "the_last_copy_is_bonded": "C to 1 Si", "the_last_copy's_wavenumbers_cm-1": "83 103 302 321 448 2190", "structure_Å": "C 9.53 6.52 0.89; N 8.72 6.63 1.75; C 7.01 3.93 0.89; N 7.46 3.24 1.75; C -0.38 6.57 2.09; N -0.47 6.56 3.25; C 8.99 0.60 2.09; N 8.91 0.59 3.25; C 1.04 3.53 0.89; N 0.23 3.65 1.75; C 11.69 0.94 0.89; N 12.14 0.26 1.75; C 5.67 6.91 2.09; N 5.71 6.83 3.25; C 1.87 0.94 2.09; N 1.90 0.86 3.25; C -2.37 9.90 0.89; N -1.92 9.21 1.75; C 8.11 9.56 2.09; N 8.02 9.55 3.25; C 4.30 3.59 2.09; N 4.22 3.58 3.25; C 2.32 6.91 0.89; N 2.77 6.23 1.75; C 0.99 9.90 2.09; N 1.02 9.82 3.25; C 4.84 9.50 0.89; N 4.03 9.62 1.75; C 5.73 0.55 0.89; N 4.91 0.66 1.75; C -2.81 3.92 2.09; N -2.78 3.85 3.25"}}, {"copies": 18, "per_nm²": 11.4, "mean_of_all_copies_eV": {"rev-vdW-DF2": 2.99, "r²SCAN+rVV10": 3.26, "optB88-vdW": 2.85, "RPBE": 3.52}, "in_rev-vdW-DF2": {"copies_by_their_bonds": {"C to 1 Si": 7, "C to 2 Ir": 4, "C to 1 Ir": 3, "C to 1 Ir and 1 Si; N to 1 Si": 2, "N to 1 Si": 1, "C to 2 Ir; N to 1 Ir and 1 Si": 1}, "bonds_to_the_slab_Å": {"C–Ir": "1.90 to 2.37", "C–Si": "1.82 to 2.34", "N–Ir": "2.35", "N–Si": "1.71 to 1.87"}, "to_the_nearest_other_copy_Å": "2.63 to 3.02", "mean_bader_charge_e": -0.6, "work_function_eV": 9.08, "largest_move_of_a_slab_atom_Å": 1.11, "the_last_copy_is_bonded": "C to 1 Si", "the_last_copy's_wavenumbers_cm-1": "99 132 317 332 444 2191", "structure_Å": "C 8.50 6.81 1.14; N 8.98 6.63 2.19; C 10.38 3.96 2.14; N 10.56 3.77 3.27; C 4.67 0.85 1.17; N 5.19 0.71 2.21; C 2.59 6.95 1.07; N 3.11 6.39 1.98; C -2.10 6.67 0.61; N -1.33 6.95 1.50; C 4.33 11.77 2.59; N 4.44 11.60 3.74; C 11.96 1.00 1.03; N 12.51 0.55 1.98; C 7.68 9.61 3.07; N 7.88 9.49 1.90; C 4.86 9.27 0.76; N 4.07 9.26 1.64; C 1.10 10.06 2.19; N 1.26 9.96 3.34; C 0.53 3.24 0.70; N 1.42 2.48 1.02; C 0.63 5.38 2.50; N 0.72 4.81 3.51; C 2.09 0.26 2.43; N 2.20 0.03 3.57; C -2.34 9.89 0.97; N -1.86 9.59 2.00; C 6.83 4.11 1.13; N 7.18 3.89 2.23; C 3.98 3.50 1.98; N 3.70 3.55 3.11; C 7.25 0.87 0.57; N 8.04 1.29 1.38; C 5.77 6.91 2.14; N 5.89 6.99 3.30"}}, {"copies": 20, "per_nm²": 12.7, "mean_of_all_copies_eV": {"rev-vdW-DF2": 3.25, "r²SCAN+rVV10": 3.55, "optB88-vdW": 3.11, "RPBE": 3.79}, "in_rev-vdW-DF2": {"copies_by_their_bonds": {"C to 1 Si": 8, "C to 1 Ir and 1 Si; N to 1 Si": 4, "C to 2 Ir": 4, "C to 1 Ir": 4}, "bonds_to_the_slab_Å": {"C–Ir": "1.87 to 2.29", "C–Si": "1.82 to 2.35", "N–Si": "1.82 to 1.83"}, "to_the_nearest_other_copy_Å": "2.61 to 2.69", "mean_bader_charge_e": -0.6, "work_function_eV": 9.32, "largest_move_of_a_slab_atom_Å": 1.19, "the_last_copy_is_bonded": "C to 1 Ir", "the_last_copy's_wavenumbers_cm-1": "179 214 371 374 421 2111", "structure_Å": "C 7.24 0.65 0.59; N 7.93 0.92 1.52; C 6.35 9.62 0.58; N 7.04 9.90 1.51; C -2.15 6.61 0.59; N -1.46 6.87 1.54; C 2.55 3.63 0.59; N 3.24 3.89 1.53; C 11.95 0.96 1.01; N 12.48 0.60 2.00; C -2.12 9.88 1.00; N -1.58 9.50 1.99; C 2.58 6.89 1.01; N 3.11 6.51 1.99; C 7.26 3.92 1.00; N 7.79 3.56 2.00; C 1.95 0.95 2.21; N 2.18 0.80 3.34; C 1.07 9.89 2.21; N 1.29 9.74 3.35; C 5.76 6.90 2.21; N 5.98 6.75 3.35; C 10.44 3.91 2.21; N 10.66 3.75 3.34; C 10.02 -0.14 2.70; N 10.17 -0.12 3.86; C 9.11 8.84 2.71; N 9.26 8.88 3.87; C 0.64 5.89 2.74; N 0.79 5.93 3.89; C 5.34 2.85 2.71; N 5.48 2.87 3.87; C -0.04 3.53 1.23; N 0.36 3.20 2.28; C 4.63 0.51 1.22; N 5.03 0.16 2.27; C 3.75 9.45 1.22; N 4.15 9.11 2.26; C 8.44 6.48 1.22; N 8.84 6.15 2.27"}}, {"copies": 21, "per_nm²": 13.3, "mean_of_all_copies_eV": {"rev-vdW-DF2": 3.37, "r²SCAN+rVV10": 3.67, "optB88-vdW": 3.23, "RPBE": 3.93}, "in_rev-vdW-DF2": {"copies_by_their_bonds": {"C to 1 Si": 8, "C to 1 Ir and 1 Si; N to 1 Si": 4, "C to 1 Ir and 1 Si": 4, "C to 1 Ir and 1 Si; N to 1 Ir": 3, "C to 1 Ir and 1 Si; N to 2 Ir": 1, "C to 1 Ir": 1}, "bonds_to_the_slab_Å": {"C–Ir": "1.88 to 2.37", "C–Si": "1.83 to 2.38", "N–Ir": "2.04 to 2.27", "N–Si": "1.79 to 1.82"}, "to_the_nearest_other_copy_Å": "2.45 to 2.75", "mean_bader_charge_e": -0.7, "work_function_eV": 8.87, "largest_move_of_a_slab_atom_Å": 1.68, "the_last_copy_is_bonded": "C to 1 Ir and 1 Si", "the_last_copy's_wavenumbers_cm-1": "115 190 344 403 457 2023", "structure_Å": "C 3.20 3.60 2.75; N 3.31 3.49 3.90; C 7.70 0.69 2.73; N 7.80 0.73 3.90; C 6.89 9.26 2.73; N 7.00 8.96 3.85; C -0.08 7.60 2.94; N 0.29 8.04 3.95; C 10.79 2.03 0.77; N 10.66 2.67 1.79; C -3.29 11.19 0.62; N -3.33 11.99 1.52; C 1.65 8.33 0.51; N 1.65 9.20 1.34; C 6.26 5.33 0.52; N 6.17 6.10 1.44; C 3.64 11.23 1.00; N 4.33 10.28 1.19; C 8.33 8.17 0.90; N 8.80 7.07 1.01; C -0.05 5.26 1.15; N 0.05 4.07 1.17; C 4.37 2.09 0.93; N 4.76 0.98 1.12; C 4.24 7.88 2.29; N 3.85 8.24 3.33; C 8.62 4.30 2.95; N 8.18 4.70 3.95; C 0.56 1.97 2.45; N 0.31 2.33 3.53; C -0.34 10.77 2.41; N -0.68 11.07 3.48; C 12.19 -0.17 1.41; N 11.76 0.00 2.49; C -2.15 8.86 1.28; N -2.72 9.01 2.30; C 2.61 5.87 1.21; N 2.04 6.01 2.23; C 6.99 2.93 1.13; N 6.30 3.13 2.06; C -2.25 5.79 2.17; N -2.12 5.71 3.34"}}], "denser_layers": "The search stopped once further copies bound over 3.5 eV more weakly than a lone one on PET-MAD. ", "unevenness": "In rev-vdW-DF2 these counts lie above patches of a thinner and a denser layer: 14 (0.33 eV a cell). Either the copies gather into islands, or the denser layer rebuilds the face, or the cell or the search missed a lower arrangement.", "lower_structures": ["In rev-vdW-DF2, with 20 in the cell, a start in which one of the slab's atoms left its site ended 11.52 eV a cell lower, so that layer is at best metastable.", "In rev-vdW-DF2, with 21 in the cell, a start in which one of the slab's atoms left its site ended 5.88 eV a cell lower, so that layer is at best metastable."], "whether_the_methods_agree_on_further_copies": {"margin_eV": 0.05, "on_each_member's_sign": {"agree": 3, "disagree": 0}, "on_each_pair's_order": {"agree": 2, "disagree": 0, "too_close_to_tell": 1}}, "doubts": ["Some of these results are doubtful; see the notes after them."], "notes_on_the_results": {"doubts": ["With 12, 13, 14, 18, 20, 21 in the cell, atoms of the slab move by up to 1.7 Å, which the listed structures don't show. So those energies include a lifting of atoms or a rebuilding of the face, which wasn't searched for itself. They can lie several eV a cell above the lowest, so no further copy's energy is listed between such a row and the next."]}, "run_times": ["a search for a fragment's layers with the learned potential PET-MAD (144 atoms): 6,416 s on 16 vCPUs (AMD EPYC).", "anneals by molecular dynamics, and relaxations with a learned potential, and not DFT, 10 runs (98 to 138 atoms): 111 to 148 s each on one shared H100.", "relaxations with a learned potential, and not DFT, 10 runs (98 to 138 atoms): 1 to 3 s each on one shared H100.", "rev-vdW-DF2 relaxation of a slab in our DFT code, 40 runs (96 to 138 atoms): 55 to 929 s each on 16 vCPUs (AMD EPYC).", "rev-vdW-DF2 single point on a slab in our DFT code, with a search for lower electronic states, 12 runs (96 to 138 atoms): 29 to 594 s each on 16 vCPUs (AMD EPYC).", "r²SCAN+rVV10 single point on a slab in our DFT code, with a search for lower electronic states, 11 runs (96 to 138 atoms): 116 to 360 s each on 16 vCPUs (AMD EPYC).", "optB88-vdW single point on a slab in our DFT code, with a search for lower electronic states, 11 runs (96 to 138 atoms): 31 to 73 s each on 16 vCPUs (AMD EPYC).", "RPBE single point on a slab in our DFT code, with a search for lower electronic states, 11 runs (96 to 138 atoms): 21 to 60 s each on 16 vCPUs (AMD EPYC).", "rev-vdW-DF2 force constants of an adsorbate by finite differences in our DFT code, 10 runs (98 to 138 atoms): 345 to 574 s each on 16 vCPUs (AMD EPYC)."]}